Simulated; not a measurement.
{"formula": "Li2Ge4O9", "space_group": "Pca2_1", "property": "effective masses", "method": {"name": "r²SCAN without spin–orbit coupling or phonons, as the bare bands' conductivity masses, averaged over each edge's carriers at 300 K", "program": "The DFT code and BoltzTraP2 26.3.1", "known_error": "We have no test on bands as narrow as its holes', whose masses depend strongly on the functional, and whose real carriers often hop as small polarons, while in our tests the electrons' masses of 12 semiconductors were 8% off HSE06's."}, "notes": ["A carrier's mass is the harmonic mean over directions.", "The distance to the next band is the least at one k-point, among the states within 0.1 eV of the edge.", "The remaining notes are on the crystal's structure and ground state.", "The gap in r²SCAN is typically 20 to 30% too narrow, by our tests."], "structure": {"cell": {"a": 15.888, "b": 4.634, "c": 9.321}, "sites": [["Li", "4a", 0.0193, 0.0919, 0], ["Li", "4a", 0.2342, 0.9423, 0.1918], ["Ge", "4a", 0.0942, 0.4754, 0.6705], ["Ge", "4a", 0.0985, 0.4985, 0.2507], ["Ge", "4a", 0.1562, 0.9819, 0.4608], ["Ge", "4a", 0.204, 0.4872, 0.9595], ["O", "4a", 0.0043, 0.3424, 0.184], ["O", "4a", 0.0693, 0.7541, 0.3785], ["O", "4a", 0.071, 0.1987, 0.5487], ["O", "4a", 0.1253, 0.343, 0.8424], ["O", "4a", 0.1453, 0.667, 0.0974], ["O", "4a", 0.1611, 0.2063, 0.2957], ["O", "4a", 0.1649, 0.7435, 0.6219], ["O", "4a", 0.2366, 0.744, 0.3697], ["O", "4a", 0.2419, 0.2069, 0.5427]], "relaxed_in": "r²SCAN", "starting_structure": "a measured one from the Crystallography Open Database"}, "values": {"electron_mass_mₑ": 0.43, "electron_masses_by_direction_mₑ": {"along c": 0.41, "along a": 0.44, "along b": 0.45}, "electron_density_of_states_mass_mₑ": 0.43, "effective_density_of_conduction_states_at_300_K_per_cm3": 7e+18, "conduction_bottom_at": "Γ", "distance_to_the_next_conduction_band_eV": 0.57, "hole_mass_mₑ": 3.3, "hole_masses_by_direction_mₑ": {"along b": 1.8, "along c": 4.2, "along a": 9.1}, "hole_density_of_states_mass_mₑ": 3.8, "effective_density_of_valence_states_at_300_K_per_cm3": 1.9e+20, "valence_top_at": "Γ", "distance_to_the_next_valence_band_eV": 0.0}, "ground_state": {"method": "r²SCAN", "program": "dft", "energy_above_hull_meV_per_atom": 17, "magnetic_order": "none"}, "run_times": {"this_property": ["r²SCAN single point with band energies, 6 runs (60 atoms, 16 k-points): from 33 s (bands at 24 k-points) to 5.7 min (bands at 320 k-points) on 16 vCPUs, summing to 20 min.", "BoltzTraP2, band interpolation and Boltzmann transport (60 atoms, 12 bands, 463 irreducible k-points): 7 s on 4 vCPUs (Intel Xeon).", "Together these used 5.3 vCPU-hours."]}}